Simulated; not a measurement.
{"stack_from_the_bottom_up": "Al3Sc(111) | about 7.5 B atoms per nm² | Al3Sc(111)", "subject": "The electrical resistance and the adhesion of a join that holds foreign atoms, such as an etch, a precursor or the air leaves, as at the floor of a via in a chip's wiring.", "series": ["Conductors on both sides of about 7.5 B atoms per nm² (what changes is the conductor)", "About 7.5 foreign atoms per nm² between two crystals of Al3Sc(111) (what changes is their element)"], "method": {"structure": "Plane-wave PAW r²SCAN in our DFT code, at 0 K, with a smooth cutoff centred on 450 eV and no spin–orbit coupling. The slab has 135 atoms and 87 Å², with vacuum beyond it and a dipole correction. Its crystals share one plane lattice, at which each bulk was relaxed along the normal. Each lead's outer planes keep that bulk's spacing, and the upper ones move as one block. The rest was relaxed with 12 k-points in the plane and 0.2 eV of Gaussian smearing, without spin.", "search": "The learned potentials PET-MAD-XS and PET-MAD proposed forms, in 2,655 relaxations and short anneals. Those varied each crystal's translation and twin, the foreign atoms' places, those of a compound's unlike atoms, and the number of each lead's atoms at its face (by whole formula units), which come from or go to its bulk. The first, independent searches ended 0.02, 0.04, 0.37 and 0.42 J/m² over PET-MAD's lowest, and others went on from their forms, so a lower one may well exist. r²SCAN relaxed 12 forms, and the lowest that kept both leads' crystals whole is given, whose start PET-MAD had put 0.02 J/m² over its own. The faces, their orientation and the repeat were chosen, and the foreign atoms were kept at the join and from forming a gas's molecules, so their loss wasn't tried.", "resistance": "Landauer transmission at zero bias between two semi-infinite perfect crystals, from plane-wave PAW DFT in our DFT code, in r²SCAN, PBEsol and LAK (the meta-GGA of Lebeda, Aschebrock and Kümmel), all on one structure. The junction's potential comes from a slab of 231 atoms, with about 15 Å or more of each crystal, k-points that span 38 Å or more, a Gaussian smearing of 0.1 eV and no search for lower electronic states. Each crystal's potential comes from a bulk run of its own. The plane waves fade out smoothly around 330 eV in r²SCAN, 300 eV in PBEsol and 570 eV in LAK. The conductance per area, G, is averaged over the electrons' energies at 300 K, with the atoms at rest, and is summed over 74 inequivalent k-points in r²SCAN, on a fixed mesh of 12×12. With G₁ and G₂ the perfect crystals' ballistic conductances, the specific resistance is 1/G − (1/G₁ + 1/G₂)/2, a formula that takes the arriving electrons' directions to be randomised. 1 fΩ m² is 10⁻¹⁵ Ω m².", "adhesion": "The work of separation is the least that was found for a cut at the join, with the foreign atoms free to take any place on either face, so a fast crack may need more. The leads' atoms only relax after each such move, though that can rebuild a face. None comes from or goes to the bulk on parting, so the faces keep any vacancies of the join. The potentials relaxed 699 partings, and r²SCAN their best 6. Those came from two independent searches, whose works agreed within 0.01 J/m². They tried other places for the foreign atoms only in cuts that ran among them or within about a plane of the nearest, though then from any depth, and only relaxed the other cuts. Since that had left out the weakest of their cuts, two more searches tried other places there too, in 630 partings. r²SCAN relaxed 4 of those, and none was over 0.01 J/m² lower. Each half keeps the stack's plane lattice, and was shaken and relaxed by r²SCAN, with no other search for reconstructions. The energies are single points with 22 k-points and 0.15 eV of smearing, extrapolated to none, each with a search for lower electronic states, which tries other magnetic orders in r²SCAN only. PBEsol and RPBE use r²SCAN's structures, scaled evenly to their own mean volume of the two leads."}, "checks_and_errors": {"resistance": "This method missed its lab check. On sharp joins of 27 pairs of elemental metals, the main method differed from the resistances measured in cold, mostly sputtered multilayers by a factor of 1.8 on average, with 16 too high, and several off by over threefold. A magnet counted by a quarter of the sum of its two spins' resistances. Without the 4 pairs that mix most in those samples the mean factor was 1.6. Where two pairs' measurements differ by over 75%, it ordered them rightly 83% of the time. Through a layer of h-BN it was many orders of magnitude under the one measurement, whose transferred sheet may not have been in clean contact. We found no usable measurement for a conducting liner, a residue or a compound's join. As a second code, SIESTA with TBtrans repeated 88 of our smaller junctions in PBEsol, on the same structures and by the same formula. Of those, 53 had a liner or residue, and 81 were drawn at random. It gave no result on 2 more. It hadn't finished 2 more. Our DFT code's whole resistance differed from SIESTA's by a median 1.9%, and by at most 17%.", "adhesion": "Works of adhesion missed our lab check, on 12 similar pairs, nearly all with Cu. Clean cells at 0 K differed from the measurements, most of which were made hot, by 99% of their size on average (10 too high).", "our_tests_of_these_stacks": "In 12 stacks, longer leads with refined k-points moved the resistance by under 4%, but by 9% through graphene. In eight, denser k-points moved the work by under 1%. The structure is far less sure. Nearly tied forms have differed twofold in resistance. In ten such joins a repeat of 1.6 to 2 times the area, with nearly the same amount, changed the resistance by a median 11% and by up to 33%. It changed the work by a median 11% and by up to 43%, except that the weakest join's doubled. Those changes include any misses of the searches. In 12 drawn at random, a search of twice the effort from another seed ended over 0.01 J/m² lower twice and higher twice, by up to 0.09 J/m² (about 4% of a typical work). ", "limits": "A join with foreign atoms is in the lowest form that was found with the conductors' faces free to rearrange, and not as a process would leave it. Leads of one conductor are aligned or twinned, so their clean join has no ordinary grain boundary and little or no resistance, whereas two conductors' has its own. The repeat is too small for wide islands. Semilocal functionals can make an oxide or a halide conduct too well."}, "layers_in_r²SCAN": {"lower Al3Sc": {"crystal": "L12", "surface_cells": 3, "principal_strains_in_the_plane_percent": [0.0, 0.0], "strain_along_the_normal_percent": 0.0}, "B": {"atoms": {"B": 7}, "atoms_per_nm2": 8.1, "range_of_their_heights_A": 2.04}, "upper Al3Sc": {"crystal": "L12", "surface_cells": 3, "principal_strains_in_the_plane_percent": [0.0, 0.0], "strain_along_the_normal_percent": 0.0, "least_angle_between_its_closest_rows_and_those_of_the_crystal_below_deg": 0, "orientation": "the lower lead's"}, "the_conductor's_atoms_at_the_join_beyond_two_perfect_faces": 8}, "resistance": {"by_method": {"r²SCAN": {"specific_resistance_fOhm_m2": 1.72, "conductance_per_fOhm_m2": 0.2799, "perfect_crystal's_ballistic_conductance_per_fOhm_m2": 0.54, "percent_of_channels_reflected": 48.1, "change_in_the_resistance_on_every_other_k_point_percent": 2.2}, "PBEsol": {"specific_resistance_fOhm_m2": 1.71, "conductance_per_fOhm_m2": 0.2813, "perfect_crystal's_ballistic_conductance_per_fOhm_m2": 0.541, "percent_of_channels_reflected": 48.0, "change_in_the_resistance_on_every_other_k_point_percent": 0.4}, "LAK": {"specific_resistance_fOhm_m2": 1.74, "conductance_per_fOhm_m2": 0.2784, "perfect_crystal's_ballistic_conductance_per_fOhm_m2": 0.54, "percent_of_channels_reflected": 48.4, "change_in_the_resistance_on_every_other_k_point_percent": 0.8}}, "range_across_methods_as_percent_of_their_mean": 1.8, "what_it_adds_to_a_via_of_10_by_10_nm_in_r²SCAN_ohm": 17.2}, "adhesion": {"the weakest cut": {"work_of_separation_J_m2": {"r²SCAN": 2.29, "PBEsol": 2.41, "RPBE": 1.9}, "B_atoms_on_each_half": {"lower": 0, "upper": 7}, "outer_layers_of_each_relaxed_half_ending_at_its_face": {"lower": "9 Al + 3 Sc / 9 Al + 3 Sc", "upper": "3 B / 6 Al + 3 B + 3 Sc / 1 B + 1 Sc / 9 Al + 1 Sc"}, "work_functions_of_the_parted_faces_in_r²SCAN_eV": {"lower half": 4.33, "upper half": 4.28}}}, "other_low_forms": [{"r²SCAN_energy_over_the_given_form_J_m2": 0.003, "r²SCAN_specific_resistance_fOhm_m2": 1.65}, {"r²SCAN_energy_over_the_given_form_J_m2": 0.035, "the_conductor's_atoms_at_the_join_beyond_two_perfect_faces": -4, "r²SCAN_specific_resistance_fOhm_m2": 1.55}], "with_copper_for_comparison": {"Cu(111) | about 7.5 B atoms per nm² | Cu(111)": {"specific_resistance_fOhm_m2": {"r²SCAN": 0.353, "PBEsol": 0.345, "LAK": 0.369}, "work_of_separation_J_m2": {"r²SCAN": 2.71, "PBEsol": 2.92, "RPBE": 1.92}, "notes": ["On parting, 10 Cu of the leads moved by over 1 Å (up to 1.4), and the work includes whatever that rebuilding gains."]}}, "bonds_and_charges_in_r²SCAN": {"B": {"its_atoms": {"B": {"atoms": 7, "mean_bader_charge_e": -1.92}}, "their_neighbours": {"B-B": {"shortest_A": 1.68, "within_2.02_A": {"for_each_atom": 1.7, "mean_A": 1.74}}, "B-Al": {"shortest_A": 2.03, "within_2.46_A": {"for_each_atom": 3.0, "mean_A": 2.3}}, "B-Sc": {"shortest_A": 2.55, "within_2.75_A": {"for_each_atom": 3.1, "mean_A": 2.64}}}, "the_leads'_atoms_within_its_range_of_heights": {"Al": {"atoms": 6, "mean_bader_charge_e": 0.36}, "Sc": {"atoms": 3, "mean_bader_charge_e": 1.44}}, "the_leads'_atoms_that_it_touches_beyond_that_range": {"Al": {"atoms": 10, "mean_bader_charge_e": 0.23}, "Sc": {"atoms": 4, "mean_bader_charge_e": 1.38}}}, "the leads' deeper relaxed planes": {"lower Al3Sc": {"Al": {"atoms": 18, "mean_bader_charge_e": -0.39}, "Sc": {"atoms": 6, "mean_bader_charge_e": 1.27}}, "upper Al3Sc": {"Sc": {"atoms": 6, "mean_bader_charge_e": 1.27}, "Al": {"atoms": 18, "mean_bader_charge_e": -0.42}}}, "net_bader_charge_e_per_nm2": {"B": -15.5}}, "notes": ["From the bottom up, the repeat's layers of atoms around the B are 9 Al + 3 Sc / 9 Al + 1 Sc / 1 B + 1 Sc / 6 Al + 3 B + 3 Sc / 3 B / 9 Al + 3 Sc / 9 Al + 3 Sc, with 2.3, 0.9, 1.3, 0.9, 1.6 and 2.4 Å between their mean heights. Those foreign atoms have 6 bonds to each other. The plane there that the fewest bonds between the leads' atoms cross has 63% as many as in the lower crystal, counting a bond as fading from 2.98 to 3.32 Å."], "structure": {"about": "The relaxed slab. Its first 24 atoms and its next 24 are perfect crystal, which the lower and the upper lead continue.", "cell_A": [[10.0101, 0.0, 0.0], [-5.005, 8.669, 0.0], [0.0, 0.0, 37.0]], "atoms_A": [["Al", -1.668, 5.779, 8.859], ["Al", 3.337, 2.89, 8.859], ["Al", 8.342, 0.0, 8.859], ["Al", 0.834, 1.445, 8.859], ["Al", 0.834, 7.224, 8.859], ["Al", 5.839, 4.334, 8.859], ["Al", 0.834, 4.334, 8.859], ["Al", 5.839, 1.445, 8.859], ["Al", -4.171, 7.224, 8.859], ["Sc", -1.668, 2.89, 8.859], ["Sc", 3.337, 0.0, 8.859], ["Sc", 3.337, 5.779, 8.859], ["Al", 1.668, 0.0, 6.5], ["Al", 1.668, 5.779, 6.5], ["Al", 6.673, 2.89, 6.5], ["Al", -0.834, 4.334, 6.5], ["Al", 4.171, 1.445, 6.5], ["Al", 4.171, 7.224, 6.5], ["Al", -0.834, 7.224, 6.5], ["Al", 4.171, 4.334, 6.5], ["Al", -0.834, 1.445, 6.5], ["Sc", -3.337, 5.779, 6.5], ["Sc", 1.668, 2.89, 6.5], ["Sc", 6.673, 0.0, 6.5], ["Sc", 1.664, 8.65, 27.73], ["Sc", 6.669, 5.76, 27.73], ["Sc", 1.664, 2.871, 27.73], ["Al", 9.172, 1.426, 27.73], ["Al", -0.838, 7.205, 27.73], ["Al", 4.167, 4.316, 27.73], ["Al", 4.167, 7.205, 27.73], ["Al", -0.838, 4.316, 27.73], ["Al", 4.167, 1.426, 27.73], ["Al", 6.669, 2.871, 27.73], ["Al", -3.341, 8.65, 27.73], ["Al", 1.664, 5.76, 27.73], ["Sc", 3.333, 5.76, 30.089], ["Sc", 8.338, 2.871, 30.089], ["Sc", -1.672, 8.65, 30.089], ["Al", 5.835, 7.205, 30.089], ["Al", 0.83, 4.316, 30.089], ["Al", 5.835, 1.426, 30.089], ["Al", 5.835, 4.316, 30.089], ["Al", 0.83, 1.426, 30.089], ["Al", 0.83, 7.205, 30.089], ["Al", 3.333, 8.65, 30.089], ["Al", -1.672, 5.76, 30.089], ["Al", 3.333, 2.871, 30.089], ["Al", -1.516, 5.79, 15.911], ["Al", 3.278, 2.859, 15.927], ["Al", 3.185, 8.656, 15.961], ["Al", 0.783, 1.39, 15.869], ["Al", 5.004, 0.07, 18.158], ["Al", 5.896, 4.413, 15.961], ["Al", 0.901, 4.207, 15.968], ["Al", 5.706, 1.505, 15.936], ["Al", -4.066, 7.125, 15.956], ["Sc", 8.338, 2.86, 15.884], ["Sc", 0.413, 5.758, 18.319], ["Sc", 3.342, 5.788, 16.65], ["Al", -3.281, 8.648, 13.627], ["Al", 1.714, 5.796, 13.679], ["Al", 6.649, 2.889, 13.584], ["Al", -0.815, 4.326, 13.582], ["Al", 4.118, 1.424, 13.657], ["Al", 4.173, 7.198, 13.696], ["Al", -0.845, 7.267, 13.656], ["Al", 4.142, 4.396, 13.679], ["Al", 9.176, 1.405, 13.575], ["Sc", -3.295, 5.749, 13.564], ["Sc", 1.648, 2.888, 13.544], ["Sc", 6.657, 0.033, 13.565], ["Al", -0.006, 2.883, 11.209], ["Al", 4.997, 0.0, 11.23], ["Al", 4.993, 5.784, 11.246], ["Al", -2.505, 7.224, 11.224], ["Al", 2.51, 4.35, 11.235], ["Al", 7.499, 1.443, 11.209], ["Al", 2.497, 1.443, 11.218], ["Al", 2.502, 7.216, 11.24], ["Al", -2.5, 4.331, 11.211], ["Sc", 4.993, 8.66, 11.241], ["Sc", 0.006, 5.777, 11.258], ["Sc", 4.996, 2.898, 11.257], ["Sc", 1.724, 8.566, 20.484], ["Sc", 6.57, 5.763, 20.467], ["Sc", 1.696, 2.959, 20.504], ["Al", 9.18, 1.415, 20.561], ["Al", -0.848, 7.227, 20.548], ["Al", 4.145, 4.337, 20.818], ["Al", 4.142, 7.158, 20.819], ["Al", -0.841, 4.336, 20.561], ["Al", 4.174, 1.424, 20.565], ["Al", 6.665, 2.868, 20.574], ["Al", -3.358, 8.652, 20.605], ["Al", 1.693, 5.758, 20.813], ["Sc", 3.33, 5.755, 23.118], ["Sc", -1.669, 2.875, 22.948], ["Sc", -1.665, 8.651, 22.957], ["Al", -4.147, 7.195, 23.0], ["Al", 0.822, 4.291, 23.001], ["Al", 5.844, 1.425, 22.935], ["Al", 5.862, 4.325, 23.0], ["Al", 0.832, 1.423, 22.941], ["Al", 0.829, 7.235, 22.999], ["Al", 8.323, -0.004, 22.997], ["Al", -1.672, 5.765, 22.93], ["Al", 3.314, 2.85, 23.0], ["Sc", 5.001, 2.87, 25.336], ["Sc", 5.0, 8.649, 25.339], ["Sc", -0.003, 5.76, 25.335], ["Al", 7.506, 4.318, 25.349], ["Al", 2.495, 1.422, 25.352], ["Al", 2.489, 7.222, 25.389], ["Al", 7.502, 1.429, 25.348], ["Al", -2.504, 7.201, 25.349], ["Al", 2.488, 4.298, 25.392], ["Al", 5.019, 5.759, 25.391], ["Al", -0.008, 2.866, 25.353], ["Al", -0.006, 8.654, 25.355], ["Al", 0.809, 7.329, 15.965], ["Al", 2.509, 1.469, 18.247], ["B", 2.817, 4.838, 19.006], ["Sc", 4.844, 3.264, 18.322], ["Al", -0.015, 2.823, 18.207], ["Sc", 4.76, 8.261, 18.327], ["B", 2.212, 3.737, 17.865], ["Al", -2.403, 7.162, 18.164], ["Al", -2.436, 4.393, 18.167], ["Al", 7.422, 1.453, 18.191], ["B", 2.806, 6.637, 18.997], ["B", 4.365, 5.747, 19.002], ["B", 2.164, 7.735, 17.89], ["B", 5.621, 5.706, 17.883], ["B", 1.873, 0.026, 16.963]]}, "run_times": ["r²SCAN relaxation of a bulk crystal, in our DFT code (4 atoms): 8 s on 16 vCPUs (AMD EPYC).", "r²SCAN relaxation of the bulk crystals on their common plane lattice, in our DFT code (4 atoms): 22 s on 16 vCPUs (AMD EPYC).", "search for the stack's forms with the learned potentials PET-MAD-XS and PET-MAD, 10 runs (123 to 135 atoms): 1,431 to 5,714 s each on 16 vCPUs (AMD EPYC, Intel Xeon).", "r²SCAN relaxation of the stack, in our DFT code, 12 runs (123 to 135 atoms): 255 to 729 s each on 16 vCPUs (AMD EPYC, AMD EPYC 9755, Intel Xeon).", "r²SCAN single point of a strained bulk crystal, in our DFT code (4 atoms): 35 s on 16 vCPUs (AMD EPYC).", "r²SCAN single point, in our DFT code, 3 runs (123 to 135 atoms): 382 to 471 s each on 32 vCPUs (AMD EPYC).", "search for the weakest cut with the learned potentials PET-MAD-XS and PET-MAD, 4 runs (135 atoms): 235 to 495 s each on 16 vCPUs (AMD EPYC).", "r²SCAN relaxation of one of the parted halves, in our DFT code, 20 runs (47 to 88 atoms): 43 to 279 s each on 16 vCPUs (AMD EPYC, Intel Xeon).", "r²SCAN single point, in our DFT code, 2 runs (48 to 87 atoms): 436 to 440 s each on 16 vCPUs (AMD EPYC, Intel Xeon).", "PBEsol relaxation of a bulk crystal, in our DFT code (4 atoms): 8 s on 16 vCPUs (AMD EPYC).", "PBEsol single point, in our DFT code, 2 runs (48 to 87 atoms): 121 to 353 s each on 16 vCPUs (AMD EPYC, Intel Xeon).", "RPBE relaxation of a bulk crystal, in our DFT code (4 atoms): 12 s on 16 vCPUs (AMD EPYC).", "RPBE single point, in our DFT code, 2 runs (48 to 87 atoms): 216 to 270 s each on 16 vCPUs (AMD EPYC, Intel Xeon).", "PBEsol single point, in our DFT code (135 atoms): 167 s on 32 vCPUs (AMD EPYC).", "RPBE single point, in our DFT code (135 atoms): 324 s on 32 vCPUs (Intel Xeon).", "r²SCAN transmission in our DFT code, 3 runs (219 to 231 atoms): 55 to 63 s each on one H100.", "PBEsol transmission in our DFT code (231 atoms): 54 s on one H100.", "LAK transmission in our DFT code (231 atoms): 113 s on one H100."]}